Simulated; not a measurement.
{"formula": "SrSc2O4", "space_group": "Cmcm", "property": "band gap under pressure", "method": {"name": "r²SCAN, from cells of slightly less and more volume with the shape and atoms relaxed, at 0 K", "program": "dft", "known_error": "In our tests of r²SCAN on nine mostly stiff crystals without moments, the gap's dE/d ln V was on average 1.0 eV from the measured one and its dE/dP 7 meV per GPa, though a soft crystal's error per GPa can be many times that."}, "notes": ["The remaining notes are on the crystal's structure and ground state.", "The gap in r²SCAN is typically 20 to 30% too narrow, by our tests."], "caution": "Some of these results are doubtful; see the notes after them.", "values": {"gap_slope_with_pressure_meV_per_GPa": -4.6, "gap_slope_with_log_volume_eV": 0.71, "least_direct_gap_slope_with_log_volume_eV": 0.84, "hydrostatic_bulk_modulus_GPa": 155}, "structure": {"cell": {"a": 3.179, "b": 10.447, "c": 10.6}, "sites": [["Sr", "4c", 0, 0.1115, 0.25], ["Sc", "8f", 0, 0.3649, 0.0706], ["O", "4a", 0, 0, 0], ["O", "4c", 0, 0.4355, 0.25], ["O", "8f", 0, 0.2629, 0.6045]], "relaxed_in": "r²SCAN", "starting_structure": "a calculated one from the Materials Project"}, "ground_state": {"method": "r²SCAN", "program": "dft", "energy_above_hull_meV_per_atom": 32, "band_gap_eV": 3.32, "magnetic_order": "none"}, "notes_on_the_results": {"notes": ["With 2% less and more volume (steps of 0.02 in ln V), and the shape and atoms relaxed, the pressure changes by +3.23 and −2.96 GPa, which is a bulk modulus of 155 GPa. Each 1% of volume changes a by 0.33%, b by 0.33% and c by 0.34%.", "The r²SCAN gap changes by −15 meV when squeezed and by +13 meV when stretched, so dE/d ln V is 0.71 eV and dE/dP is −4.6 meV per GPa.", "The least direct gap changes by −18 meV when squeezed and by +16 meV when stretched, so its dE/d ln V is 0.84 eV and its dE/dP is −5.4 meV per GPa.", "A slope of under 1 eV in the volume is within the method's error, so even its sign is unsure.", "The remaining notes are on the crystal's structure and ground state.", "The crystal lies 32 meV per atom above another structure of this formula, one from the Materials Project in space group Pnma."]}, "run_times": {"this_property": ["r²SCAN relaxation in a fixed cell, 6 runs (14 atoms, 240 k-points): from 9 s (2 steps) to 15 s (4 steps) on 16 vCPUs (AMD EPYC), summing to 74 s.", "r²SCAN single point with band energies, 3 runs (14 atoms, 80 k-points, bands at 28 k-points): 11 to 13 s each on 4 vCPUs (AMD EPYC), summing to 36 s.", "Together these used 22 vCPU-minutes."]}}